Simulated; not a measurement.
{"formula": "Ba3Sc4O9", "space_group": "R-3m", "property": "Seebeck coefficient against doping and temperature", "of": {"carriers": "electrons"}, "method": {"name": "Boltzmann equation at a constant relaxation time, on r²SCAN's bands with spin–orbit coupling", "program": "The DFT code and BoltzTraP2 26.3.1"}, "notes": ["BoltzTraP2 interpolated the bands from 100 k-points that symmetry leaves distinct, and misses further points near the edges by about 2 meV.", "Each mass is that of one parabolic band with as many electrons and the same conductivity or Seebeck coefficient.", "The values without an axis are for grains of all orientations side by side.", "While one sign of carrier conducts, the coefficient depends on how the relaxation time changes with energy, and not on its length. The second set of values has scattering in proportion to the density of states, which in doped crystals missed measurements by more, nearly always falling short, and sometimes had the wrong sign.", "The highest power factor is sought among the dopings of 10¹⁷ to 10²¹ per cm³ that give the coefficient the carriers' own sign, and leave the Fermi level within 0.5 eV of the gap.", "Doping only moves the Fermi level in the static crystal's bands, which is crude at 10²¹ per cm³. Phonon drag and polarons are left out, and whether the crystal can be so doped or so heated isn't calculated.", "The remaining notes are on the crystal's structure and ground state.", "The gap in r²SCAN is typically 20 to 30% too narrow, by our tests."], "caution": "Some of these results are doubtful; see the notes after them.", "values": {"net_doping_per_cm3": [1e+18, 1e+19, 1e+20, 1e+21], "seebeck_coefficient_microvolt_per_K": {"300 K": [-683, -485, -290, -112], "600 K": [-750, -551, -353, -156], "900 K": [-779, -581, -382, -183]}, "seebeck_coefficient_with_scattering_by_density_of_states_microvolt_per_K": {"300 K": [-624, -426, -234, -78], "600 K": [-714, -516, -319, -133], "900 K": [-760, -562, -364, -172]}, "seebeck_coefficient_by_axis_microvolt_per_K": {"a": {"300 K": [-678, -480, -284, -110], "600 K": [-748, -549, -351, -156], "900 K": [-779, -580, -382, -183]}, "c": {"300 K": [-689, -491, -295, -115], "600 K": [-752, -553, -355, -157], "900 K": [-779, -581, -382, -182]}}, "conductivity_over_relaxation_time_1e18_per_ohm_m_s": {"300 K": [0.013, 0.13, 1.3, 11], "600 K": [0.01, 0.1, 1.0, 9.0], "900 K": [0.0081, 0.081, 0.8, 7.2]}, "conductivity_over_relaxation_time_by_axis_1e18_per_ohm_m_s": {"a": {"300 K": [0.01, 0.1, 1.0, 8.6], "600 K": [0.0079, 0.079, 0.78, 6.9], "900 K": [0.0062, 0.062, 0.61, 5.6]}, "c": {"300 K": [0.019, 0.19, 1.8, 17], "600 K": [0.015, 0.15, 1.5, 13], "900 K": [0.012, 0.12, 1.2, 11]}}, "fermi_level_above_the_conduction_band_bottom_eV": {"300 K": [-0.14, -0.08, -0.02, 0.06], "600 K": [-0.34, -0.23, -0.1, 0.04], "900 K": [-0.56, -0.38, -0.2, -0.01]}, "conductivity_mass_in_electron_masses": {"300 K": [2.1, 2.1, 2.2, 2.5], "600 K": [2.8, 2.8, 2.8, 3.1], "900 K": [3.5, 3.5, 3.5, 3.9]}, "seebeck_mass_in_electron_masses": {"300 K": [4.3, 4.3, 4.3, 4.1], "600 K": [3.6, 3.6, 3.6, 3.2], "900 K": [3.0, 3.0, 3.0, 2.8]}, "highest_power_factor_over_relaxation_time_1e10_W_per_m_K2_s": {"300 K": 16, "600 K": 23, "900 K": 24}, "doping_at_that_power_factor_per_cm3": {"300 K": 5e+20, "600 K": 7e+20, "900 K": 9e+20}, "seebeck_coefficient_at_that_power_factor_microvolt_per_K": {"300 K": -159, "600 K": -186, "900 K": -193}, "gap_of_these_bands_eV": 3.97}, "structure": {"cell": {"a": 5.789, "c": 23.816}, "sites": [["Ba", "3a", 0, 0, 0], ["Ba", "6c", 0, 0, 0.4211], ["Sc", "6c", 0, 0, 0.1577], ["Sc", "6c", 0, 0, 0.2821], ["O", "9e", 0.5, 0, 0], ["O", "18h", 0.1614, 0.8386, 0.7769]], "relaxed_in": "r²SCAN", "starting_structure": "a calculated one, made by putting other elements into a structure from the Materials Project or the Crystallography Open Database and relaxing it with the learned potential PET-OMat"}, "ground_state": {"method": "r²SCAN", "program": "dft", "energy_above_hull_meV_per_atom": 0, "magnetic_order": "none"}, "notes_on_the_results": {"notes": ["The bands have a gap of 3.97 eV, against a gap of 3.97 eV without spin–orbit coupling.", "Within 0.3 eV of their bottom, the conduction bands have minima at the zone-boundary point k = (0.5, 0, 0.5) (3 valleys), at Γ (one valley, 0.09 eV higher) and at the zone-boundary point k = (0, 0, 1.5) (one valley, 0.29 eV higher). Here k is in the reciprocal axes of the conventional cell. Valleys with a barrier of under 15 meV between them count as one."], "on_the_method": {"known_error": "In our only tests with gaps over 1 eV in r²SCAN, on three oxides and TiCoSb, whose gaps reach 2.2 eV, it fell short of all 14 measured coefficients, typically by a third."}}, "run_times": {"this_property": ["r²SCAN+SOC single point with band energies, 2 runs (16 atoms, 49 k-points): 16 s (bands at 28 k-points) and 40 s (bands at 112 k-points) on 16 vCPUs (AMD EPYC).", "BoltzTraP2, band interpolation and Boltzmann transport (16 atoms, 16 bands, 100 irreducible k-points): 7 s on 4 vCPUs (AMD EPYC).", "BoltzTraP2, band interpolation and search for valleys (16 atoms, 16 bands, 100 irreducible k-points): 3 s on 4 vCPUs (AMD EPYC).", "Together these used 16 vCPU-minutes."]}}